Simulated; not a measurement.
{"title": "GaH(g) + H* → GaH₂*, at a surface In atom on H-covered InN(0001)", "sort": "insertion in a surface bond", "process": "epitaxy on InN from the vapour, or its doping, pretreatment or contamination", "equation": "GaH(g) + H* → GaH₂*", "surface": "H-covered InN(0001): the face that ends in In. Three top atoms in four bear H. The site is a surface In atom. In the equation, * marks a group on the surface.", "molecules": ["gallium monohydride"], "series": [{"series": "insertion in a surface bond, as the crystal changes (reaction: GaH(g) + H* → GaH₂*; face: (0001); cover of the other sites: H)", "what_changes": "the crystal", "here": "InN, at a surface In atom, with one top atom in four uncovered"}, {"series": "insertion in a surface bond, as the reaction changes (crystal: InN; face: (0001); cover of the other sites: H; at a surface In atom, with one top atom in four uncovered)", "what_changes": "the reaction", "here": "GaH(g) + H* → GaH₂*"}, {"series": "insertion in a surface bond, as the face changes (reaction: GaH(g) + H* → GaH₂*; crystal: InN; cover of the other sites: H)", "what_changes": "the face", "here": "(0001), at a surface In atom, with one top atom in four uncovered"}], "method": {"slab": "The slab has 8 atomic layers, and was built at the bulk's r²SCAN+rVV10 lattice constants. Its lowest two layers are held, as is the underside's ending of H on three dangling bonds in four and BF₃ on the fourth. The top's reconstruction and cover were chosen, and weren't tested against others. For this record DFT relaxed all but the 45 held atoms of the slab's 126 (In₄₈B₃N₄₈H₁₈F₉), in a periodic cell of 12.25 by 12.25 Å at 120° (1.30 nm²) that is 27.5 Å high.", "dft": "Plane-wave PAW DFT in our DFT code, with a cutoff of 570 eV (around which the plane waves fade out), a 2×2 mesh of k-points shifted from Γ by 0.5 and 0.5 of a step, Gaussian smearing of 0.02 eV and a dipole correction. Each gas is one molecule in a box, at the same cutoff. Structures were converged on r²SCAN+rVV10's own forces, to 0.03 eV/Å unless a doubt says otherwise, by our optimiser, in which a learned potential only chooses the next point. Each energy is then a single point with a search for lower electronic states, magnetic ones included. The values in HSE06-D3(BJ), rev-vdW-DF2 and RPBE are such single points on r²SCAN+rVV10's structures, and not those methods' own minima or saddles. RPBE has no dispersion term, so can put a state that dispersion binds, as it does a large adsorbed molecule, far too high.", "search": "Paths were searched with the potential PET-MAD (PET-MAD-S 1.6, learned from r²SCAN without spin), with D3(BJ) added. From 1 choice of reacting atoms it relaxed 112 poses with the bonds half made, tried to climb from 19 of them to saddles, and drove the bonds from 10 other starts, and found 14 paths, repeats included. 3 of the lowest paths were then tried in DFT. The record gives one that runs downhill from the gas if there is one, and otherwise the lowest, preferring those without side reactions. Each saddle has a negative curvature in DFT, and was followed down on both sides. A lower path, or another reaction altogether, may exist. Any barrier between the gas and the path's start wasn't searched for in DFT.", "zero_point_terms": "They are harmonic, from the vibrations of 7 atoms at and around the reacting bonds, with all the others held. Each is for r²SCAN+rVV10's own states, and needn't suit a method whose value is between others.", "warnings": "The optimiser's points go through the program's interface for dynamics, which can warn of a trajectory's energy whenever the search jumps to an unrelated structure. A real change of electronic state at a given structure shows against its single point, and is then listed as a doubt."}, "known_errors": ["This sort of step hasn't been checked against measurements. Where 17 of our saddles' energies from the gas were set against experiments, mostly for small molecules on silicon and metals, r²SCAN+rVV10 was off by 0.38 eV on average (70% of their mean size), and too low in 16. On the same structures the error was 0.30 eV (55%) in rev-vdW-DF2, 0.28 eV (51%) in RPBE.", "In 94 random steps of this kind, a second search with two to four times the tries found a path more than 0.1 eV lower, or one with no barrier, in 6, where barriers averaged 1.0 eV. Six slower ones hadn't ended, and neither search can find a mechanism that wasn't among its routes.", "On our structures, mostly of non-metals, VASP's single points repeated 133 of r²SCAN+rVV10's barriers to 0.008 eV on average (1% of their mean size), and 159 reaction energies to 0.012 eV (1%). A finer k-mesh moved such values by under 0.01 eV on average (under 1%), and by 0.17 eV at most.", "Energies are electronic ones, extrapolated to no smearing, with no zero-point, thermal or entropy terms and no spin–orbit coupling. They hold for this slab and coverage, and the slab's size wasn't varied for this case."], "reacting_bonds": {"site_and_mechanism": "the Ga atom enters the In–H bond", "bonds_to_break": ["In6–H125"]}, "outcome": "One saddle was found on the path.", "values": [{"quantity": "barrier", "definition": "The energy of the saddle less that of the adsorbed complex. The path itself starts 0.13 eV above the latter, and no barrier between those two was calculated.", "eV": null}, {"quantity": "saddle's energy from the gas", "definition": "The energy of the saddle less that of the reactants apart. It's negative where the saddle lies below the gas's level.", "eV": null}, {"quantity": "reverse barrier", "definition": "The energy of the saddle less that of the path's end.", "eV": {"r²SCAN+rVV10": 0.03, "HSE06-D3(BJ)": 0.03, "rev-vdW-DF2": -0.03, "RPBE": -0.06}, "agreement": "The slab's 3 methods with dispersion lie on both sides of zero, and span 0.06 eV.", "zero_point_term_to_add_eV": {"r²SCAN+rVV10": -0.02}}, {"quantity": "largest rise", "definition": "Each method's own largest rise from one state to a later one, between the reactants and the products, among the states that it calculated. In r²SCAN+rVV10 it's from the adsorbed complex to the saddle.", "eV": null}, {"quantity": "adsorption energy", "definition": "The energy of the adsorbed complex less that of the reactants apart. It's negative where the gas binds, before it reacts. Only places near the reacting sites were searched.", "eV": {"r²SCAN+rVV10": -2.64, "HSE06-D3(BJ)": -2.57, "rev-vdW-DF2": -2.17, "RPBE": -1.73}, "agreement": "The slab's 3 methods with dispersion agree on the sign, and span 0.47 eV, or 18% of r²SCAN+rVV10's value. RPBE, without dispersion, has the same sign as r²SCAN+rVV10.", "zero_point_term_to_add_eV": {"r²SCAN+rVV10": 0.13}}, {"quantity": "reaction energy"}], "notes": ["No rate is given, since the barrier or the vibrations that were calculated don't support one.", "HSE06-D3(BJ)'s values are less sure, since the program warned of the path's end (gap may close)."], "states": {"about": "All of these are r²SCAN+rVV10's, unless a key names another method. An atom's number is its place in the cell, and a bonded neighbour is any atom within about 1.3 times the sum of the covalent radii, which at a saddle can be a mere contact. Energies count from the surface before the step, with any arriving gas far away. An imaginary wavenumber is from DFT's curvature along a direction that the optimiser's model gave, so its size is a lower limit. Stiff vibrations are the harmonic ones above 1300 cm⁻¹, of the atoms around the reacting bonds alone. A slab's gap and edges are those of the whole thin slab at its k-points, surface states and underside included, so they aren't the material's own. Those points omit Γ, so they can overstate even the slab's gap, and serve only to compare states. Where a molecule has no bound empty level, its LUMO is a state of its box. The dipole is the whole cell's, and is positive where its positive end is on top.", "in_order": [{"state": "the surface before the step", "is": "a minimum", "lengths_Å": {"In6–H125": 1.73}, "stiff_vibrations_per_cm": [1778], "bonded_neighbours_Å": {"In6": "H125 1.73, N17 2.18, N16 2.20, N20 2.20", "H125": "In6 1.73"}, "bader_charges_e": {"In6": 1.39, "H125": -0.34}, "gap_eV": {"r²SCAN+rVV10": 1.37, "HSE06-D3(BJ)": 1.99}, "band_edges_from_the_vacuum_eV": {"r²SCAN+rVV10": {"highest_filled": -6.63, "lowest_empty": -5.27}, "HSE06-D3(BJ)": {"highest_filled": -7.07, "lowest_empty": -5.08}}, "dipole_e_Å": 0.76}, {"state": "the arriving gas", "is": "a molecule of GaH", "stiff_vibrations_per_cm": [1589], "bonded_neighbours_Å": {"Ga127": "H128 1.67"}, "bader_charges_e": {"Ga127": 0.51}, "homo_lumo_gap_eV": {"r²SCAN+rVV10": 3.02, "HSE06-D3(BJ)": 3.52}}, {"state": "the adsorbed complex", "is": "a minimum off the path, the lowest that was found with the gas whole, which may lie at another site", "energy_eV": -2.64, "lengths_Å": {"Ga127–In10": 2.63, "Ga127–H120": 1.78}, "stiff_vibrations_per_cm": [1350, 1966], "bonded_neighbours_Å": {"In10": "N24 2.18, N20 2.22, N22 2.22, Ga127 2.63", "H120": "Ga127 1.78, In7 1.91", "Ga127": "H128 1.55, H120 1.78, H125 1.78, In10 2.63"}, "bader_charges_e": {"In10": 1.14, "H120": -0.44, "Ga127": 0.72, "sum over the atoms from the gas": 0.4}, "gap_eV": {"r²SCAN+rVV10": 1.2, "HSE06-D3(BJ)": 1.67}, "dipole_e_Å": 0.9, "other_bonds_since_the_reactants": "In10–Ga127 and H120–Ga127 formed"}, {"state": "the path's start", "is": "a minimum", "energy_eV": -2.51, "lengths_Å": {"Ga127–In6": 3.51, "Ga127–H125": 1.91, "In6–H125": 1.85}, "other_bonds_since_the_reactants": "In1–H128 and H119–Ga127 formed"}, {"state": "the saddle", "is": "a saddle", "energy_eV": -1.67, "lengths_Å": {"Ga127–In6": 3.01, "Ga127–H125": 1.6, "In6–H125": 2.19}, "angles_deg": {"H125–In6–Ga127": 31, "In6–H125–Ga127": 104}, "imaginary_wavenumber_per_cm": 120, "stiff_vibrations_per_cm": [1697, 1727], "bonded_neighbours_Å": {"In6": "N17 2.10, N20 2.12, N16 2.17, H125 2.19", "H125": "Ga127 1.60, In6 2.19", "Ga127": "H128 1.59, H119 1.60, H125 1.60"}, "bader_charges_e": {"In6": 1.41, "H125": -0.38, "Ga127": 1.06, "sum over the atoms from the gas": 0.68}, "gap_eV": {"r²SCAN+rVV10": 0.37, "HSE06-D3(BJ)": 0.46}, "dipole_e_Å": 1.34, "other_bonds_since_the_reactants": "In1–H128 and H119–Ga127 formed, and In4–H119 parted"}, {"state": "the path's end", "is": "a minimum", "energy_eV": -1.7, "lengths_Å": {"Ga127–In6": 2.92, "Ga127–H125": 1.59, "In6–H125": 2.26}, "stiff_vibrations_per_cm": [1763, 1782], "bonded_neighbours_Å": {"In6": "N17 2.09, N20 2.10, N16 2.19", "H125": "Ga127 1.59", "Ga127": "H128 1.59, H119 1.59, H125 1.59, N16 2.21"}, "bader_charges_e": {"In6": 1.42, "H125": -0.39, "Ga127": 1.15, "sum over the atoms from the gas": 0.76}, "gap_eV": {"r²SCAN+rVV10": 0.41, "HSE06-D3(BJ)": 0.52}, "dipole_e_Å": 1.33, "other_bonds_since_the_reactants": "N16–Ga127 and H119–Ga127 formed, and In4–H119 parted"}]}, "structures": {"about": "Positions in Å of the reacting groups and the atoms that hold them, with the vacuum along +z. The slab is periodic in its plane, so two bonded atoms may be printed a cell apart. The minima and saddles are r²SCAN+rVV10's.", "the path's start": "In1 4.10 0.02 17.24; In6 4.09 3.49 17.24; N16 5.11 1.77 16.44; N17 2.04 3.54 16.58; N20 5.12 5.28 16.58; H119 6.67 1.78 19.04; H125 4.33 3.13 19.04; Ga127 5.11 1.77 20.13; H128 4.34 0.43 19.04", "the saddle": "In1 4.03 -0.10 17.06; In6 4.02 3.61 17.07; N16 5.10 1.77 16.70; N17 1.98 3.55 16.56; N20 5.14 5.33 16.57; H119 6.69 1.76 19.19; H125 4.31 3.14 19.19; Ga127 5.10 1.76 19.18; H128 4.30 0.38 19.18", "the path's end": "In1 4.01 -0.13 17.01; In6 4.00 3.64 17.02; N16 5.10 1.76 16.75; N17 1.96 3.55 16.56; N20 5.15 5.34 16.57; H119 6.67 1.76 19.19; H125 4.32 3.12 19.19; Ga127 5.10 1.76 18.96; H128 4.32 0.40 19.19"}, "run_times": ["relaxations with the learned potential PET-MAD and D3(BJ) (126 atoms): 32 s on 8 vCPUs (Intel Xeon).", "search for the step's paths with the learned potential PET-MAD and D3(BJ) (128 atoms): 2,356 s on 16 vCPUs (AMD EPYC).", "r²SCAN+rVV10 relaxation in our DFT code, with the learned potential PET-MAD choosing the steps, 4 runs (126 to 128 atoms): 121 to 474 s each on 16 vCPUs (AMD EPYC, AMD EPYC 9755, Intel Xeon).", "r²SCAN+rVV10 single point in our DFT code, with a search for lower electronic states, 7 runs (126 to 128 atoms): 190 to 1,085 s each on 16 vCPUs (AMD EPYC, Intel Xeon).", "r²SCAN+rVV10 relaxation of a molecule in our DFT code, with the learned potential PET-MAD choosing the steps (2 atoms): 35 s on 8 vCPUs (AMD EPYC).", "r²SCAN+rVV10 single point of a molecule in our DFT code, with a search for lower electronic states (2 atoms): 52 s on 8 vCPUs (AMD EPYC).", "r²SCAN+rVV10 search for saddles and their ends in our DFT code, with the learned potential PET-MAD choosing the steps (128 atoms): 1,690 s on 16 vCPUs (Intel Xeon).", "rev-vdW-DF2 single point of a molecule in our DFT code, with a search for lower electronic states (2 atoms): 16 s on 8 vCPUs (AMD EPYC).", "RPBE single point of a molecule in our DFT code, with a search for lower electronic states (2 atoms): 9 s on 8 vCPUs (AMD EPYC).", "HSE06-D3(BJ) single point of a molecule in our DFT code, with a search for lower electronic states (2 atoms): 16 s on 8 vCPUs (AMD EPYC).", "rev-vdW-DF2 single point in our DFT code, with a search for lower electronic states (126 atoms): 184 s on 16 vCPUs (Intel Xeon).", "RPBE single point in our DFT code, with a search for lower electronic states (126 atoms): 194 s on 16 vCPUs (Intel Xeon).", "HSE06-D3(BJ) single point in our DFT code, with a search for lower electronic states (126 atoms): 1,958 s on 16 vCPUs (Intel Xeon).", "rev-vdW-DF2 single points on 3 structures in our DFT code, with a search for lower electronic states (128 atoms): 511 s on 16 vCPUs (AMD EPYC).", "RPBE single points on 3 structures in our DFT code, with a search for lower electronic states (128 atoms): 560 s on 16 vCPUs (Intel Xeon).", "HSE06-D3(BJ) single points on 3 structures in our DFT code, with a search for lower electronic states (128 atoms): 3,133 s on 16 vCPUs (AMD EPYC).", "r²SCAN+rVV10 force constants by finite differences in our DFT code, 4 runs (126 to 128 atoms): 609 to 1,042 s each on 16 vCPUs (AMD EPYC).", "r²SCAN+rVV10 force constants by finite differences in our DFT code (2 atoms): 32 s on 8 vCPUs (AMD EPYC)."]}